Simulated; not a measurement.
{"formula": "V2GeC", "space_group": "P6_3/mmc", "property": "cell", "units": {"volume": "Å³ per atom", "a": "Å", "c": "Å"}, "notes": ["A calculated cell leaves out zero-point and thermal expansion, unless its method names them.", "The starting structure is a calculated one from the Materials Project, with 8 atoms in the primitive cell.", "Each ground state has the lowest of a few collinear magnetic orders, which needn't be the real crystal's.", "A method without structure_from relaxed the crystal itself. Its time sums all of its runs on this crystal, with any search of magnetic orders. A method with structure_from starts from that ground state, whose runs its time leaves out, and so does one with relaxed_again_from, which then relaxes the crystal by its own method. Runs on elements and free atoms, which many crystals share, are mostly left out too. Machines differ, so like runs' times can differ severalfold. K-points are counted before symmetry."], "calculated": {"the local density approximation": [{"method": "LDA", "program": "our DFT code", "values": {"volume": 11.25, "a": 2.949, "c": 11.95}, "magnetic_order": "none", "vCPU_hours": 0.083, "longest_run": "Our DFT code, LDA single point (16 atoms, 216 k-points, spin-polarised, light settings): 11 s on 4 vCPUs (AMD EPYC)"}], "GGAs": [{"method": "AM05", "program": "VASP 6.6.1", "values": {"volume": 11.48, "a": 2.96, "c": 12.111}, "magnetic_order": "none"}, {"method": "BLYP", "program": "our DFT code", "values": {"volume": 12.48, "a": 3.069, "c": 12.239}, "magnetic_order": "none", "vCPU_hours": 0.088, "longest_run": "Our DFT code, BLYP single point (16 atoms, 216 k-points, spin-polarised, light settings): 17 s on 4 vCPUs (AMD EPYC)"}, {"method": "PBE", "program": "our DFT code", "values": {"volume": 11.93, "a": 3.003, "c": 12.213}, "magnetic_order": "none", "vCPU_hours": 0.091, "longest_run": "Our DFT code, PBE single point (16 atoms, 216 k-points, spin-polarised, light settings): 12 s on 4 vCPUs (AMD EPYC)"}, {"method": "PBEsol", "program": "our DFT code", "values": {"volume": 11.53, "a": 2.968, "c": 12.083}, "magnetic_order": "none", "vCPU_hours": 0.073, "longest_run": "Our DFT code, PBEsol single point (16 atoms, 216 k-points, spin-polarised, light settings): 8 s on 4 vCPUs (AMD EPYC)"}, {"method": "revPBE", "program": "our DFT code", "values": {"volume": 12.1, "a": 3.017, "c": 12.282}, "magnetic_order": "none", "vCPU_hours": 0.078, "longest_run": "Our DFT code, revPBE single point (16 atoms, 216 k-points, spin-polarised, light settings): 9 s on 4 vCPUs (AMD EPYC)"}, {"method": "RPBE", "program": "our DFT code", "values": {"volume": 12.17, "a": 3.023, "c": 12.306}, "magnetic_order": "none", "vCPU_hours": 0.078, "longest_run": "Our DFT code, RPBE single point (16 atoms, 216 k-points, spin-polarised, light settings): 8 s on 4 vCPUs (AMD EPYC)"}, {"method": "PBEsol, at 300 K with vibrations, on the crystal relaxed again in that", "program": "Our DFT code; the learned potential PET-OMAD; the learned potential PET-MAD; the learned potential PET-OMat", "relaxed_again_from": "r²SCAN", "calculation": "quasi-harmonic phonons", "notes": ["Learned potentials only chose its wavevectors and screened its stability."], "values": {"volume": 11.65}, "details": {"volume": "and 11.53 without them"}, "vCPU_hours": 2.1, "longest_run": "Our DFT code, PBEsol single point (32 atoms, 84 k-points): 40 s on 16 vCPUs (AMD EPYC)"}], "GGAs with dispersion forces": [{"method": "BEEF-vdW", "program": "VASP 6.6.1", "values": {"volume": 11.96, "a": 3.006, "c": 12.228}, "magnetic_order": "none"}, {"method": "optB86b-vdW", "program": "VASP 6.6.1", "values": {"volume": 11.73, "a": 2.993, "c": 12.097}, "magnetic_order": "none"}, {"method": "optB88-vdW", "program": "VASP 6.6.1", "values": {"volume": 11.93, "a": 3.017, "c": 12.105}, "magnetic_order": "none"}, {"method": "PBE+D3", "program": "our DFT code", "values": {"volume": 11.5, "a": 2.966, "c": 12.077}, "magnetic_order": "none", "vCPU_hours": 0.079, "longest_run": "Our DFT code, PBE+D3 single point (16 atoms, 216 k-points, spin-polarised, light settings): 8 s on 4 vCPUs (AMD EPYC)"}, {"method": "rev-vdW-DF2", "program": "VASP 6.6.1", "values": {"volume": 11.76, "a": 2.996, "c": 12.103}, "magnetic_order": "none"}, {"method": "revPBE+D3", "program": "our DFT code", "values": {"volume": 11.28, "a": 2.943, "c": 12.026}, "magnetic_order": "none", "vCPU_hours": 0.072, "longest_run": "Our DFT code, revPBE+D3 single point (16 atoms, 216 k-points, spin-polarised, light settings): 8 s on 4 vCPUs (AMD EPYC)"}, {"method": "rVV10", "program": "VASP 6.6.1", "values": {"volume": 12.16, "a": 3.029, "c": 12.244}, "magnetic_order": "none"}, {"method": "vdW-DF-cx", "program": "VASP 6.6.1", "values": {"volume": 11.6, "a": 2.981, "c": 12.061}, "magnetic_order": "none"}, {"method": "vdW-DF2", "program": "VASP 6.6.1", "values": {"volume": 12.8, "a": 3.099, "c": 12.307}, "magnetic_order": "none"}, {"method": "vdW-DF3-opt2", "program": "VASP 6.6.1", "values": {"volume": 11.72, "a": 2.993, "c": 12.089}, "magnetic_order": "none"}], "meta-GGAs": [{"method": "LAK", "program": "VASP 6.6.1", "values": {"volume": 12.01, "a": 3.023, "c": 12.14}, "magnetic_order": "none"}, {"method": "MS2", "program": "VASP 6.6.1", "values": {"volume": 11.58, "a": 2.99, "c": 11.969}, "magnetic_order": "none"}, {"method": "OFR2", "program": "VASP 6.6.1", "values": {"volume": 11.64, "a": 2.998, "c": 11.967}, "magnetic_order": "none"}, {"method": "revTPSS", "program": "VASP 6.6.1", "values": {"volume": 11.6, "a": 2.977, "c": 12.09}, "magnetic_order": "none"}, {"method": "r²SCAN", "program": "our DFT code", "values": {"volume": 11.73, "a": 3.001, "c": 12.031}, "magnetic_order": "none", "vCPU_hours": 0.15, "longest_run": "Our DFT code, r²SCAN single point (8 atoms, 432 k-points, spin-polarised, light settings): 15 s on 4 vCPUs (Intel Xeon Platinum 8259CL)"}, {"method": "r²SCAN", "program": "VASP 6.6.1", "values": {"volume": 11.73, "a": 3.003, "c": 12.023}, "magnetic_order": "none"}, {"method": "r²SCAN+D3", "program": "our DFT code", "values": {"volume": 11.54, "a": 2.984, "c": 11.977}, "magnetic_order": "none", "vCPU_hours": 0.15, "longest_run": "Our DFT code, r²SCAN+D3 single point (8 atoms, 432 k-points, spin-polarised, light settings): 14 s on 4 vCPUs (AMD EPYC)"}, {"method": "r²SCAN+D4", "program": "our DFT code", "values": {"volume": 11.63, "a": 2.992, "c": 12.004}, "magnetic_order": "none", "vCPU_hours": 0.14, "longest_run": "Our DFT code, r²SCAN+D4 single point (8 atoms, 432 k-points, spin-polarised, light settings): 10 s on 4 vCPUs (AMD EPYC)"}, {"method": "r²SCAN+rVV10", "program": "our DFT code", "values": {"volume": 11.64, "a": 2.993, "c": 12.006}, "magnetic_order": "none", "vCPU_hours": 0.17, "longest_run": "Our DFT code, r²SCAN+rVV10 single point (8 atoms, 432 k-points, spin-polarised, light settings): 14 s on 4 vCPUs (AMD EPYC)"}, {"method": "r²SCAN-L", "program": "VASP 6.6.1", "values": {"volume": 11.85, "a": 3.015, "c": 12.044}, "magnetic_order": "none"}, {"method": "SCAN", "program": "VASP 6.6.1", "values": {"volume": 11.59, "a": 2.991, "c": 11.965}, "magnetic_order": "none"}, {"method": "r²SCAN, at 300 K with vibrations", "program": "Our DFT code; the learned potential PET-OMAD; the learned potential PET-MAD; the learned potential PET-OMat", "structure_from": "r²SCAN", "calculation": "quasi-harmonic phonons", "notes": ["Learned potentials only chose its wavevectors and screened its stability."], "values": {"volume": 11.86}, "details": {"volume": "and 11.73 without them"}, "vCPU_hours": 5.5, "longest_run": "Our DFT code, r²SCAN single point (32 atoms, 84 k-points): 3.9 min on 16 vCPUs (Intel Xeon)"}], "hybrid functionals": [{"method": "HSE06", "program": "our DFT code", "values": {"volume": 11.46, "a": 2.992, "c": 11.83}, "magnetic_order": "ferromagnetic, too faint to trust", "vCPU_hours": 1.9, "longest_run": "Our DFT code, HSE06 relaxation (8 atoms, 128 k-points, spin-polarised, 5 steps): 2.2 min on 16 vCPUs (AMD EPYC)"}, {"method": "HSE06+D3", "program": "our DFT code", "values": {"volume": 11.01, "a": 2.947, "c": 11.706}, "magnetic_order": "none", "vCPU_hours": 2.5, "longest_run": "Our DFT code, HSE06+D3 relaxation (8 atoms, 162 k-points, 5 steps): 4.3 min on 16 vCPUs (Intel Xeon)"}, {"method": "HSEsol", "program": "our DFT code", "values": {"volume": 11.22, "a": 2.971, "c": 11.741}, "magnetic_order": "none", "vCPU_hours": 2.7, "longest_run": "Our DFT code, HSEsol relaxation (8 atoms, 128 k-points, spin-polarised, 5 steps): 4.3 min on 16 vCPUs (AMD EPYC)"}, {"method": "PBE0", "program": "our DFT code", "values": {"volume": 11.44, "a": 2.985, "c": 11.86}, "magnetic_order": "none", "vCPU_hours": 1.2, "longest_run": "Our DFT code, PBE0 single point (8 atoms, 128 k-points, spin-polarised): 98 s on 16 vCPUs (AMD EPYC)"}, {"method": "r²SCAN0", "program": "our DFT code", "values": {"volume": 11.36, "a": 2.992, "c": 11.719}, "magnetic_order": "none", "vCPU_hours": 15, "longest_run": "Our DFT code, r²SCAN0 single point (8 atoms, 363 k-points, spin-polarised): 14 min on 16 vCPUs (Intel Xeon)"}]}, "without_a_value": [{"methods": ["PBE+U in our DFT code"], "why": "Our set-up doesn't run it: PBE+U's Hubbard U and elements' energies were fitted to oxides, and don't hold in an alloy."}, {"methods": ["B3LYP in our DFT code", "r²SCANh in our DFT code"], "why": "It gave no result. The electrons did not reach self-consistency."}, {"methods": ["AFQMC on the volume, on r²SCAN in our DFT code"], "why": "Our set-up doesn't run it: As it's set up here, AFQMC walks closed shells at one k-point, so it takes only an insulator without moments, and this crystal isn't one."}]}